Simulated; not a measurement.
{"formula": "CaFeO3", "space_group": "Imma", "property": "relaxed structure and formation energy", "method": {"name": "r²SCAN+U (U = 2.5 eV on Fe)", "program": "dft", "known_error": "On oxides and halides with a U in our tests, it missed measured formation enthalpies by 0.03 eV per atom and volumes by 1% on average. Its competing phases and elements may have used any of our builds. Put on one zero, their energies agreed within 0.13 meV per atom in nine of ten, but about one magnetic run in fifty ended in another state."}, "notes": ["A learned potential took the relaxation's first steps, and DFT finished it. No distortion of lower symmetry was looked for, except any that an order of spins or orbitals brings, so the crystal may be unstable against one.", "The hull is built from a list of measured and predicted phases of these elements, in the same method. Most of those were relaxed by a learned potential and then loosely by DFT, which in a few left the potential's cell as it was.", "The energies of the metals with a U, and of O₂, F₂ and Cl₂, each have a shift that is fitted to measured formation enthalpies.", "The states at the Fermi level are averaged over about 0.1 eV.", "A label such as O1 counts that element's sites, in the structure's order.", "The formation energy is relative to fcc Ca, Fe's fitted energy and O₂'s fitted energy.", "r²SCAN+U can choose the wrong magnetic order, or give one to a crystal that really has none."], "caution": "Some of these results are doubtful; see the notes after them.", "structure": {"cell": {"a": 5.317, "b": 7.501, "c": 5.377}, "sites": [["Ca", "4e", 0, 0.25, 0.4916], ["Fe", "4a", 0, 0, 0], ["O", "4e", 0, 0.25, 0.9247], ["O", "8g", 0.25, 0.041, 0.25]], "relaxed_in": "r²SCAN+U (U = 2.5 eV on Fe)", "before_relaxation": {"source": "a calculated one from the Alexandria database", "space_group": "Imma", "cell": {"a": 5.392, "b": 7.616, "c": 5.458}, "sites": [["Ca", "4e", 0, 0.25, 0.4894], ["Fe", "4a", 0, 0, 0], ["O", "4e", 0, 0.25, 0.9192], ["O", "8g", 0.25, 0.0446, 0.25]]}}, "values": {"formation_energy_eV_per_atom": -2.222, "energy_above_hull_meV_per_atom": 9, "band_gap_eV": 0.0, "states_at_fermi_level_per_eV_per_atom": 0.11, "unenhanced_sommerfeld_coefficient_mJ_per_K2_per_mol_of_atoms": 0.26, "density_g_per_cm3": 4.46, "volume_Å3_per_atom": 10.72, "magnetic_order": "ferromagnetic", "kind_of_order_is_decided_in_this_method": true, "net_moment_μB_per_formula_unit": 4.0, "dimensions_of_bonding": 3, "is_polar": false, "nearest_neighbours_Å": {"Fe–O": 1.92, "Ca–O": 2.33}, "neighbours": {"Ca": "11 O at 2.33 to 2.91 Å [1 more O at 3.05 Å]", "Fe": "6 O at 1.92 Å [FeO₆ octahedron]", "O1": "2 Fe at 1.92 Å (156° apart) and 3 Ca (1 at 2.33 and 2 at 2.70 Å)", "O2": "2 Fe at 1.92 Å (162° apart) and 4 Ca (2 at 2.43 and 2 at 2.91 Å)"}, "shortest_distances_of_other_pairs_Å": {"Ca–Fe": 3.24, "Ca–Ca": 3.72, "Fe–Fe": 3.75}, "lowest_mixture_of_other_formulas": [{"formula": "CaFe2O4", "space_group": "Pnma", "share_of_atoms": 0.7, "formation_energy_eV_per_atom": -2.192, "structure_is_from": "the Materials Project"}, {"formula": "CaO2", "space_group": "C2/c", "share_of_atoms": 0.3, "formation_energy_eV_per_atom": -2.259, "structure_is_from": "OQMD"}], "energy_above_that_mixture_meV_per_atom": -10}, "notes_on_the_results": {"notes": ["Through its 11 O, Ca shares faces with 4 Ca and 6 Fe, edges with 2 Ca and 2 Fe, and corners with 10 Ca. Through its 6 O, Fe shares faces with 6 Ca, edges with 2 Ca, and corners with 6 Fe (Fe–O–Fe 156 to 162°).", "The crystal lies 9 meV per atom above another structure of this formula, one from the Materials Project in space group Pnma. That structure has a formation energy of −2.231 eV per atom and 10.7 Å³ per atom, and is listed with 20 atoms in its primitive cell. On its own mesh of k-points, that structure's gap is zero in r²SCAN+U (a full calculation may find another magnetic order, and a gap that differs by about 1 eV).", "Occupations of the d shells' natural orbitals, out of 1 for each spin, with U = 2.5 eV on Fe: Fe, majority 1.00 × 3, 0.87 × 2 and minority 0.30 × 2, 0.16 × 2, 0.15.", "The electrons with a U may settle in several states, and this is the lowest that a search found in this cell.", "It has no gap, as the valence and conduction bands overlap, by at least 0.66 eV.", "The crystal comes out as a metal with its U, which suits insulators: a U favours moments, and an order of charges or orbitals that would open a gap can be missed."]}, "run_times": {"relaxation_and_ground_state": ["The learned potential PET-OMat, first guess at the structure, which DFT may not use (10 atoms): 14 s on 4 vCPUs (AMD EPYC).", "r²SCAN+U single point, 15 runs (10 atoms, spin-polarised): from 7 s (75 k-points) to 20 s (384 k-points, light settings) on 4 vCPUs (Intel Xeon), summing to 2.8 min.", "r²SCAN+U single point, 11 runs (spin-polarised): from 8 s (10 atoms, 288 k-points, light settings) to 43 s (40 atoms, 200 k-points) on 16 vCPUs, summing to 3.3 min.", "r²SCAN+U search for the lowest filling of the orbitals, 2 runs (10 atoms, 3×3×3 k-mesh, spin-polarised, light settings): 6 to 7 s each on 4 vCPUs (Intel Xeon).", "r²SCAN+U relaxation, 3 runs (spin-polarised): from 10 s (10 atoms, 7×7×7 k-mesh, 5 steps) to 30 s (40 atoms, 100 k-points, 4 steps) on 16 vCPUs (AMD EPYC), summing to 52 s.", "r²SCAN+U single point (10 atoms, 288 k-points, light settings): 22 s on 4 vCPUs (Intel Xeon).", "r²SCAN+U single point (10 atoms, 288 k-points, light settings): 27 s on 16 vCPUs (Intel Xeon).", "r²SCAN+U single point with band energies, 6 runs (10 atoms, 800 k-points, spin-polarised): from 12 s (bands at 22 k-points) to 32 s (bands at 515 k-points) on 16 vCPUs (AMD EPYC), summing to 2.0 min.", "Together these used 2.0 vCPU-hours."]}}